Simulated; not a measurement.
{"formula": "La2Pt3GaAl4", "space_group": "P-4m2", "property": "plasma frequency and Fermi velocity", "method": {"name": "r²SCAN", "program": "The DFT code and BoltzTraP2 26.3.1", "known_error": "In our tests on 28 metals, its plasma frequencies missed the measured ones by 13% in the median and were mostly too high, most of all in the magnets Fe and FeSn, at 1.7 and 2.6 times the measured."}, "notes": ["BoltzTraP2 interpolated the bands from 1672 irreducible k-points. The sums over the Fermi surface are at 300 K, without spin–orbit coupling. The plasma frequency is Drude's, unscreened. All electrons are taken to have one mean free path λ, which isn't calculated. Correlations that make electrons heavier are left out."], "values": {"plasma_frequency_eV": 4.24, "rms_fermi_velocity_1e5_m_per_s": 4.75, "resistivity_times_mean_free_path_1e-16_ohm_m2": 14.2, "lowest_plasma_frequency_eV": 2.52, "highest_plasma_frequency_eV": 4.87, "resistivity_times_mean_free_path_along_best_axis_1e-16_ohm_m2": 10.9, "resistivity_times_mean_free_path_along_worst_axis_1e-16_ohm_m2": 37.6}, "structure": {"cell": {"a": 4.35, "c": 10.423}, "sites": [["La", "2g", 0, 0.5, 0.2483], ["Pt", "1a", 0, 0, 0], ["Pt", "2g", 0, 0.5, 0.6268], ["Ga", "1b", 0.5, 0.5, 0], ["Al", "1c", 0.5, 0.5, 0.5], ["Al", "1d", 0, 0, 0.5], ["Al", "2g", 0, 0.5, 0.866]], "relaxed_in": "r²SCAN", "starting_structure": "a calculated one from the Alexandria database"}, "ground_state": {"method": "r²SCAN", "program": "dft", "energy_above_hull_meV_per_atom": 34, "magnetic_order": "none"}, "notes_on_the_results": {"notes": ["The plasma frequency is 4.87 eV in the ab plane and 2.52 along c, with a root mean square of 4.24. On their own k-mesh, these sums have 0.60 states per eV and atom at the Fermi level.", "The resistivity times λ is 10.9 × 10⁻¹⁶ Ω m² in the ab plane and 37.6 along c, with a harmonic mean of 14.2."]}, "run_times": {"this_property": ["r²SCAN single point with band energies (10 atoms, 256 k-points, bands at 50 k-points): 22 s on 4 vCPUs (AMD EPYC).", "r²SCAN single point with band energies, 9 runs (10 atoms, 256 k-points): from 12 s (bands at 115 k-points) to 33 s (bands at 836 k-points) on 16 vCPUs, summing to 3.5 min.", "BoltzTraP2, band interpolation and Boltzmann transport, 5 runs (10 atoms, 7 bands): from 4 s (252 irreducible k-points) to 19 s (1,672 irreducible k-points) on 4 vCPUs (Intel Xeon), summing to 46 s.", "Together these used 61 vCPU-minutes."]}}